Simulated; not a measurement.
{"formula": "Ca3Ni2Ge4", "space_group": "C2/m", "property": "plasma frequency and Fermi velocity", "method": {"name": "r²SCAN", "program": "The DFT code and BoltzTraP2 26.3.1", "known_error": "In our tests on 28 metals, its plasma frequencies missed the measured ones by 13% in the median and were mostly too high, most of all in the magnets Fe and FeSn, at 1.7 and 2.6 times the measured."}, "notes": ["BoltzTraP2 interpolated the bands from 7540 irreducible k-points. The sums over the Fermi surface are at 300 K, without spin–orbit coupling. The plasma frequency is Drude's, unscreened. All electrons are taken to have one mean free path λ, which isn't calculated. Correlations that make electrons heavier are left out."], "structure": {"cell": {"a": 11.349, "b": 3.958, "c": 8.417, "beta": 97.93}, "sites": [["Ca", "2a", 0, 0, 0], ["Ca", "4i", 0.335, 0, 0.3394], ["Ni", "4i", 0.3908, 0, 0.7212], ["Ge", "4i", 0.0573, 0, 0.3818], ["Ge", "4i", 0.2839, 0, 0.9307]], "relaxed_in": "r²SCAN", "starting_structure": "a calculated one from the Alexandria database"}, "values": {"plasma_frequency_eV": 3.88, "rms_fermi_velocity_1e5_m_per_s": 5.51, "resistivity_times_mean_free_path_1e-16_ohm_m2": 19.3, "lowest_plasma_frequency_eV": 1.68, "highest_plasma_frequency_eV": 5.25, "resistivity_times_mean_free_path_along_best_axis_1e-16_ohm_m2": 11.1, "resistivity_times_mean_free_path_along_worst_axis_1e-16_ohm_m2": 70.9}, "ground_state": {"method": "r²SCAN", "program": "dft", "energy_above_hull_meV_per_atom": 48, "magnetic_order": "none"}, "notes_on_the_results": {"notes": ["The plasma frequency is 5.25 eV along b, 3.84 at 17° from [10−1] and 1.68 along [101], with a root mean square of 3.88. On their own k-mesh, these sums have 0.39 states per eV and atom at the Fermi level.", "The resistivity times λ is 11.1 × 10⁻¹⁶ Ω m² along b, 19.5 at 19° from [10−1] and 70.9 at 2° from [101], with a harmonic mean of 19.3.", "The remaining notes are on the crystal's structure and ground state.", "Another structure of this formula, one from Alexandria in space group C2/m too but with its atoms arranged differently, lies 8 meV per atom below the crystal."]}, "run_times": {"this_property": ["r²SCAN single point with band energies, 13 runs (9 atoms, 240 k-points): from 15 s (bands at 111 k-points) to 70 s (bands at 1,885 k-points) on 16 vCPUs (Intel Xeon), summing to 8.8 min.", "BoltzTraP2, band interpolation and Boltzmann transport, 4 runs (9 atoms, 5 bands): from 3 s (111 irreducible k-points) to 27 s (2,398 irreducible k-points) on 4 vCPUs (AMD EPYC), summing to 39 s.", "BoltzTraP2, band interpolation and Boltzmann transport (9 atoms, 5 bands, 7,540 irreducible k-points): 2.3 min on 32 vCPUs (AMD EPYC).", "Together these used 3.6 vCPU-hours."]}}